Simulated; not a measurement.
{"material": "amorphous Al₀.₅Ta₀.₅O₁.₇₁N₀.₁₉ on monolayer MoSe₂", "family": "amorphous insulators on monolayer channels", "design": {"channel": "MoSe2", "host": "Ta", "guest": "Al", "share": 0.5, "nitrogen": 0.1}, "what": "band alignment of amorphous Al₀.₅Ta₀.₅O₁.₇₁N₀.₁₉ and monolayer MoSe₂, as the mean of 16 stacks", "method": "A stack is periodic, with one perfect trigonal prismatic sheet of 12 formula units between the two faces of a film of the insulator. The film was melted and quenched alone by the learned potential PET-MAD, with every mass set to 25 u, and four hydrogens on each face, which extra anions balance (two H₂O in an oxide). Restraints kept it within 21 Å, the anions apart, and each hydrogen on an anion near its face. That potential, with D3's dispersion, laid the sheet on the film and set the stack's height. Then r²SCAN+rVV10 relaxed its atoms for up to about eight steps at Γ, and r²SCAN at one other k-point lined up the sheet and the film's middle by the potentials at their atoms. The insulator's edges are medians over 6 cells of the glass alone, which PET-MAD quenched and r²SCAN relaxed. They are from PBE0 with 1/ε∞ of exact exchange, in one snapshot of PET-MAD's zero-point and 300 K vibrations. The sheet is cut from the 2H crystal, as r²SCAN+rVV10 relaxes that. Its edges are the free sheet's in HSE06, each moved as spin–orbit coupling moves r²SCAN's. The code is our DFT code, but for the crystal, the spin–orbit shifts and the glass's ε∞, which are VASP's. The optical permittivity is from r²SCAN in VASP.", "check_against_measurements": {"summary": "This method failed its check, against 20 barriers for holes by photoemission on MoS₂ and WS₂ of one or more layers. A change of insulator was 1.31 eV off (root mean square), where 0.5 was allowed and predicting no change gives 1.28. The values were 1.0 eV off, and the worst, one each of TiO₂ and ZnO, 2.5 eV. Three changes of channel on silica were 0.95 eV off, against 0.57. Six conduction edges by internal photoemission were from 0.4 eV too low to 1.4 eV too high. These figures are from before hydrogen was tethered to the anions in the melt. The channel's gap, which the barrier for electrons subtracts, is unchecked, as are the density, the permittivity and the bonds.", "properties": {}}, "caveats": ["The barriers rest on the dipoles of the film's faces, which the potential and the assumed amount of hydrogen set, and the standard errors leave that out. The potential feels no long-range field, and nothing keeps a film unpolarised. So a stack's barriers are for the film's middle, between faces whose own can differ by 2 eV. An insulator that is grown on a sheet may meet it quite differently, and its screening of the sheet's gap isn't included.", "A stack has a gap if r²SCAN gives it over 0.3 eV at its one k-point. The others are averaged in, and the mean is unsound if they are the majority.", "By our own rule, a cell is partly crystallised if its cations' strongest Bragg peak is over half a perfect crystal's. Glassy ones have 0.15 to 0.4 of it, and some lie between.", "The hybrid's gaps of these glasses can miss those of real films by about 2 eV either way. Silica's is 9.9 eV against a measured 8.9 (Afanas'ev and Stesmans, 2000).", "The quick quench leaves defects in some films, such as molecules of water, or silicon with under four anions."], "percent_of_stacks_with_a_gap": 100.0, "channel_gap_ev": 1.799, "values": {"electron_barrier_ev": 0.963, "hole_barrier_ev": 2.58, "insulator_gap_ev": 5.343, "density_g_cm3": 5.734, "optical_permittivity": 3.684}, "standard_errors_of_sampling": {"electron_barrier_ev": 0.15, "hole_barrier_ev": 0.165, "insulator_gap_ev": 0.173, "density_g_cm3": 0.089, "optical_permittivity": 0.059}, "standard_deviation_between_stacks_ev": 0.486, "with_the_glass_edges_from": {"r2scan": {"electron_barrier_ev": 0.246, "hole_barrier_ev": 1.593}, "hse06": {"electron_barrier_ev": 0.575, "hole_barrier_ev": 2.209}, "dielectric_dependent_pbe0_at_rest": {"electron_barrier_ev": 0.988, "hole_barrier_ev": 2.768}}, "partly_crystallised_but_counted_with_the_rest": {"stacks": "0 of 16", "cells_of_the_glass": "0 of 6"}, "estimate_for_four_sheets": {"how": "No such stack was calculated. Four free sheets' edges are placed by the potentials at their outermost sheet's atoms, in the monolayer's line-up. They are from a 6×6 k-mesh, which can widen the gap by about 0.1 eV.", "electron_barrier_ev": 1.002, "hole_barrier_ev": 2.801, "channel_gap_ev": 1.539}, "definitions": "The barrier for holes is the channel's valence edge less the insulator's, and that for electrons is the insulator's conduction edge less the channel's. By our own rule, the glass's valence edge passes over one filled level for every 20 anions, which in oxides usually puts it 0.2 to 0.7 eV under the highest, and with nitrogen can put it further. Its conduction edge passes over up to as many empty levels that are spread over fewer than ten atoms.", "run_times": ["r²SCAN and HSE06 on the channel in our DFT code, 2 runs (3 to 12 atoms): 10 to 58 s each on 16 vCPUs (AMD EPYC).", "melt, quench and vibrations of the glass with PET-MAD, 6 runs (110 atoms): 1,590 to 1,681 s each on 4 vCPUs (AMD EPYC).", "r²SCAN relaxation of the glass in our DFT code, 6 runs (110 atoms): 153 to 321 s each on 16 vCPUs (AMD EPYC, Intel Xeon).", "levels of the glass in our DFT code, once with HSE06 and twice with dielectric-dependent PBE0, 6 runs (110 atoms): 190 to 351 s each on 16 vCPUs (AMD EPYC).", "melt and quench of the film with PET-MAD, 16 runs (140 atoms): 858 to 1,289 s each on 4 vCPUs (Intel Xeon).", "relaxation of the sheet on the film with PET-MAD and D3, 16 runs (176 atoms): 309 to 745 s each on 4 vCPUs (AMD EPYC, Intel Xeon).", "r²SCAN+rVV10 relaxation of the stack in our DFT code, 16 runs (176 atoms): 89 to 219 s each on 16 vCPUs (AMD EPYC, Intel Xeon)."]}